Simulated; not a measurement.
{"formula": "Fe2GeO5", "space_group": "P-1", "property": "magnetic ordering temperature, exchange couplings and magnons", "method": {"name": "r²SCAN linear response, with a classical Monte Carlo", "program": "The DFT code and UppASD 6.0.2"}, "notes": ["These values belong to the calculated collinear order, which may well not be the real one, and another order would have others.", "The spins are turned slightly, with all the electrons free to relax, and the energy is mapped on E = −Σ J e·e over pairs of unit vectors, so a positive J favours parallel spins.", "The response leaves out the U with which the crystal was relaxed.", "The model leaves out anisotropy, which can hold a collinear order against a small gain.", "The Curie–Weiss temperature is much rougher than an ordering temperature, and can have the wrong sign where couplings compete.", "A coupling's neighbours are the number of such pairs that an atom of its first site has, on average.", "With the same couplings, quantum spins S would have mean-field and Curie–Weiss temperatures (S + 1)/S times as large as these classical ones.", "An element's sites are numbered as they come in the structure.", "The remaining notes are on the crystal's structure and ground state.", "In our tests on oxides, the gap in r²SCAN with a U missed measured ones by 0.5 eV on average, and was about as often too wide as too narrow.", "r²SCAN+U can choose the wrong magnetic order, or give one to a crystal that really has none."], "caution": "Some of these results are doubtful; see the notes after them.", "structure": {"cell": {"a": 5.939, "b": 7.556, "c": 8.384, "alpha": 74.11, "beta": 90.43, "gamma": 78.92}, "sites": [["Fe", "2i", 0.0402, 0.3327, 0.2962], ["Fe", "2i", 0.1348, 0.905, 0.3827], ["Fe", "2i", 0.3308, 0.1131, 0.0795], ["Fe", "2i", 0.4503, 0.7049, 0.6984], ["Ge", "2i", 0.2101, 0.7035, 0.0626], ["Ge", "2i", 0.3163, 0.2889, 0.6662], ["O", "2i", 0.0337, 0.2948, 0.0566], ["O", "2i", 0.0706, 0.2827, 0.5522], ["O", "2i", 0.1378, 0.8775, 0.6301], ["O", "2i", 0.1632, 0.8949, 0.1497], ["O", "2i", 0.2614, 0.4982, 0.7281], ["O", "2i", 0.2591, 0.5014, 0.235], ["O", "2i", 0.3168, 0.1251, 0.3139], ["O", "2i", 0.3733, 0.1047, 0.8519], ["O", "2i", 0.4419, 0.7148, 0.9345], ["O", "2i", 0.4465, 0.7281, 0.4558]], "relaxed_in": "r²SCAN+U (U = 2.5 eV on Fe)", "starting_structure": "a calculated one from the Materials Cloud three-dimensional crystals database, as copied in the data set Massive Atomic Diversity"}, "values": {"curie_temperature_K": null, "mean_field_temperature_K": null, "curie_weiss_temperature_K": -320, "model_keeps_the_order": false, "magnon_bandwidth_meV": null, "mean_spins_with_what_they_induce_μB": {"Fe1": 4.93, "Fe2": 4.86, "Fe3": 4.94, "Fe4": 4.87}, "chief_couplings": [{"pair": "Fe3–Fe3", "distance_Å": 2.95, "neighbours": 1, "spins": "parallel", "J_meV": 2.8}, {"pair": "Fe3–Fe3", "distance_Å": 5.94, "neighbours": 2, "spins": "parallel", "J_meV": -2.8}, {"pair": "Fe2–Fe3", "distance_Å": 2.97, "neighbours": 1, "spins": "parallel", "J_meV": 0.14}, {"pair": "Fe1–Fe4", "distance_Å": 2.98, "neighbours": 2, "spins": "parallel", "J_meV": -3.7}, {"pair": "Fe3–Fe4", "distance_Å": 3.02, "neighbours": 1, "spins": "opposed", "J_meV": -1.4}, {"pair": "Fe3–Fe4", "distance_Å": 5.82, "neighbours": 1, "spins": "opposed", "J_meV": -3.5}, {"pair": "Fe2–Fe2", "distance_Å": 3.03, "neighbours": 1, "spins": "parallel", "J_meV": -2.4}, {"pair": "Fe1–Fe2", "distance_Å": 3.05, "neighbours": 1, "spins": "opposed", "J_meV": 1.0}, {"pair": "Fe1–Fe2", "distance_Å": 3.11, "neighbours": 1, "spins": "opposed", "J_meV": -10.9}, {"pair": "Fe2–Fe4", "distance_Å": 3.07, "neighbours": 1, "spins": "opposed", "J_meV": -2.5}, {"pair": "Fe2–Fe4", "distance_Å": 4.02, "neighbours": 1, "spins": "opposed", "J_meV": -46.9}, {"pair": "Fe2–Fe4", "distance_Å": 4.12, "neighbours": 1, "spins": "opposed", "J_meV": -41.1}, {"pair": "Fe1–Fe3", "distance_Å": 3.1, "neighbours": 1, "spins": "opposed", "J_meV": -15.5}]}, "ground_state": {"method": "r²SCAN+U", "program": "dft", "energy_above_hull_meV_per_atom": 28, "magnetic_order": "ferrimagnetic"}, "notes_on_the_results": {"notes": ["In this calculation it is an insulator. The moments on O4 (0.21 μB), O5 (0.22 μB), O6 (0.23 μB) and O8 (0.21 μB) count as induced, and not as spins. Induced moments are by Hirshfeld's partitioning.", "All of one atom's couplings add up to: Fe1 +21.8, Fe2 +96.0, Fe3 +29.7, Fe4 +85.1 meV. In such a sum each counts as positive where it favours this order. The model fades them out between 7 and 14 Å, and each sum is of the faded ones, though the chief couplings are given whole. In the model, parallel spins lie 71 meV per spin above this order, with the structure held.", "Cooled in UppASD, the model ends in a spiral or canted state, 0.52 meV per spin below this order. That gain is 1.8% of the cooled state's energy. In that state the Fe1–Fe4 pairs at 2.98 Å that are parallel in this order have a mean cosine of −0.21, and the Fe2–Fe4 pairs at 3.07 Å that are opposed in this order have a mean cosine of +0.30.", "In a classical Monte Carlo (UppASD) the cooled state orders at 75 K, against 343 K in mean field. Since that state isn't the collinear order that was calculated, neither of its temperatures is given as a value. Couplings from small turns may not hold so far from the calculated order, so they suggest only that turning some spins would lower it.", "The response is on a k-mesh of 60 points, with a smearing of 0.05 eV.", "For Cr, Mn, Fe and Ni, r²SCAN's couplings are usually too strong (judging by Alaei et al., arXiv:2504.15764). Classical spins order too low, which partly hides that in the temperature.", "The remaining notes are on the crystal's structure and ground state.", "Its opposed Fe moments are equal, as in an antiferromagnet, and it counts as ferrimagnetic only because no symmetry relates their sites.", "In rougher runs, whose k-points may differ, another magnetic order has nearly the lowest one's energy, and a gap in r²SCAN+U that is about 0.3 eV wider."]}, "run_times": {"this_property": ["r²SCAN single point (32 atoms, 45 k-points, spin-polarised, light settings): 15 s on 16 vCPUs (AMD EPYC).", "r²SCAN single point with exchange couplings (32 atoms, 60 k-points, spin-polarised): 4.9 min on 16 vCPUs (Intel Xeon).", "UppASD, classical Heisenberg Monte Carlo temperature scan with the model's ground state (8 spins and 1,020 couplings per cell, supercells of some thousands of spins): 2.6 min on 2 vCPUs (AMD EPYC).", "Together these used 87 vCPU-minutes."]}}